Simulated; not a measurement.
{"formula": "C15H13IN2OS", "space_group": "P-1", "property": "orbital make-up of the electronic states", "method": {"name": "r²SCAN+rVV10, with Löwdin's projections of the states", "program": "our DFT code", "known_error": "In our tests on 61 crystals, our DFT code and VASP agreed within 0.05 eV on a centre and 1 point on a share nine times in ten, but another choice of orbitals often changes a share by 10 to 60% of itself, and typically moves a centre by 0.1 eV, or by 0.3 for an early metal's d and 0.7 for a metal's p."}, "notes": ["Our DFT code projects the states on free atoms' orbitals, made orthogonal by Löwdin's method, and our own script averages over energy, so counts and shares are approximate.", "A shell's centre is the mean energy of the middle 80% of its filled states, over all its element's atoms, and its marks are the means around their 10% and 90% points. Its count includes its share of the bonds, so a formally empty shell has one too.", "Energies are from the valence-band top, and states are counted down to −12 eV. A shell may have gaps between its marks, so its centre is a mean and needn't be a level. Weight in a distant band can pull a mark far out, and the centre too.", "The shares of the highest filled and the lowest empty state are means over any states that are degenerate with them. Those within 0.3 eV can differ, since a flatter band nearby can outweigh that state.", "The rest of the states lies in shells that aren't named, such as most elements' outer s, or in no orbital, as between the atoms.", "These states are calculated without spin–orbit coupling, which would split I 5p.", "The remaining notes are on the crystal's structure and ground state.", "In a crystal of molecules, the gap in r²SCAN+rVV10 was typically 35 to 45% narrower than by G₀W₀ in our tests."], "caution": "Some of these results are doubtful; see the notes after them.", "values": {"filled_shells": {"C 2p": {"electrons_per_atom": 2.7, "centre_eV": -5.12, "lower_mark_eV": -9.6, "upper_mark_eV": -1.4}, "H 1s": {"electrons_per_atom": 0.7, "centre_eV": -6.09, "lower_mark_eV": -10.1, "upper_mark_eV": -3.5}, "O 2p": {"electrons_per_atom": 4.6, "centre_eV": -4.08, "lower_mark_eV": -7.6, "upper_mark_eV": -1.5}, "N 2p": {"electrons_per_atom": 3.6, "centre_eV": -6.56, "lower_mark_eV": -11.0, "upper_mark_eV": -1.4}, "S 3p": {"electrons_per_atom": 4.3, "centre_eV": -1.56, "lower_mark_eV": -5.1, "upper_mark_eV": -0.1}, "I 5p": {"electrons_per_atom": 4.9, "centre_eV": -1.7, "lower_mark_eV": -4.5, "upper_mark_eV": -0.5}}, "shares_within_0.3_eV_of_the_valence_band_top_percent": {"S 3p": 52, "I 5p": 22, "C 2p": 18, "N 2p": 5, "the rest": 2}, "shares_within_0.3_eV_of_the_conduction_band_bottom_percent": {"C 2p": 67, "O 2p": 12, "S 3p": 9, "N 2p": 5, "H 1s": 1, "I 5p": 1, "the rest": 5}, "shares_of_the_highest_filled_state_percent": {"S 3p": 35, "I 5p": 29, "C 2p": 27, "N 2p": 8, "the rest": 2}, "shares_of_the_lowest_empty_state_percent": {"C 2p": 69, "O 2p": 12, "S 3p": 9, "N 2p": 5, "H 1s": 2, "the rest": 4}}, "structure": {"cell": {"a": 6.394, "b": 9.874, "c": 11.503, "alpha": 79.1, "beta": 89.07, "gamma": 90.51}, "sites": [["C", "2i", 0.0139, 0.1232, 0.3306], ["C", "2i", 0.0177, 0.6183, 0.8102], ["C", "2i", 0.036, 0.7822, 0.2086], ["C", "2i", 0.0518, 0.6493, 0.4079], ["C", "2i", 0.1392, 0.2988, 0.5641], ["C", "2i", 0.1375, 0.6862, 0.2935], ["C", "2i", 0.1519, 0.2999, 0.1743], ["C", "2i", 0.1549, 0.1672, 0.7606], ["C", "2i", 0.1676, 0.1701, 0.2454], ["C", "2i", 0.1594, 0.7974, 0.6529], ["C", "2i", 0.1733, 0.6653, 0.7246], ["C", "2i", 0.2468, 0.2079, 0.649], ["C", "2i", 0.3246, 0.8578, 0.5637], ["C", "2i", 0.3501, 0.574, 0.7085], ["C", "2i", 0.4136, 0.5973, 0.1731], ["H", "2i", 0.0242, 0.0203, 0.3836], ["H", "2i", 0.0267, 0.5157, 0.8641], ["H", "2i", 0.1039, 0.8156, 0.1214], ["H", "2i", 0.1376, 0.5804, 0.4745], ["H", "2i", 0.2066, 0.3298, 0.4759], ["H", "2i", 0.27, 0.3365, 0.1066], ["H", "2i", 0.2979, 0.1043, 0.2329], ["H", "2i", 0.3079, 0.9694, 0.5414], ["H", "2i", 0.3099, 0.8167, 0.4824], ["H", "2i", 0.3658, 0.5152, 0.8897], ["H", "2i", 0.3975, 0.1686, 0.6283], ["H", "2i", 0.3908, 0.5634, 0.3481], ["H", "2i", 0.4821, 0.8341, 0.596], ["O", "2i", 0.4305, 0.5708, 0.611], ["N", "2i", 0.3256, 0.6212, 0.2739], ["N", "2i", 0.4178, 0.4916, 0.8116], ["S", "2i", 0.3388, 0.6606, 0.035], ["I", "2i", 0.3043, 0.0203, 0.8867]], "relaxed_in": "r²SCAN+rVV10", "starting_structure": "a measured one from the Crystallography Open Database"}, "ground_state": {"method": "r²SCAN+rVV10", "program": "our DFT code", "energy_above_hull_meV_per_atom": 216, "magnetic_order": "none"}, "notes_on_the_results": {"notes": ["What a shell has below the lowest energy that is counted, as in the 2s bands of N, O and F, is left out, so its count can be short. That limit may run through a band here, so the marks and centres of H 1s and N 2p may depend on it.", "The remaining notes are on the crystal's structure and ground state.", "Its volume ends 6% smaller than in the measured structure from which it began. The calculation leaves out thermal and zero-point expansion."]}, "run_times": {"this_property": ["Our DFT code, r²SCAN+rVV10 single point with density of states (66 atoms, 36 k-points, 270-point k-mesh for the density of states): 5.7 min on 16 vCPUs (Intel Xeon)."]}}